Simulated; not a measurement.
{"formula": "FeCo3Ga2", "space_group": "P-3m1", "property": "orbital make-up of the electronic states", "method": {"name": "r²SCAN, with Löwdin's projections of the states", "program": "our DFT code", "known_error": "In our tests on 61 crystals, our DFT code and VASP agreed within 0.05 eV on a centre and 1 point on a share nine times in ten, but another choice of orbitals often changes a share by 10 to 60% of itself, and typically moves a centre by 0.1 eV, or by 0.3 for an early metal's d and 0.7 for a metal's p."}, "notes": ["Our DFT code projects the states on free atoms' orbitals, made orthogonal by Löwdin's method, and our own script averages over energy, so counts and shares are approximate.", "A shell's centre is the mean energy of the middle 80% of its filled states, over all its element's atoms, and its marks are the means around their 10% and 90% points. Its count includes its share of the bonds, so a formally empty shell has one too.", "Energies are from the Fermi level, and states are counted down to −12 eV, or −17 for Ga 4s and Ga 4p. A shell may have gaps between its marks, so its centre is a mean and needn't be a level. Weight in a distant band can pull a mark far out, and the centre too.", "Densities of states are of both spins, and are converged to about 5%, except beside narrow peaks and in dips. Those at the Fermi level are averaged over about 0.1 eV, so beside a steep edge they take in its tail.", "The rest of the states lies in shells that aren't named, such as most elements' outer s, or in no orbital, as between the atoms. Most metals' empty p shells aren't projected on, so their neighbours' counts and shares take in part of that weight.", "The remaining notes are on the crystal's structure and ground state.", "r²SCAN puts the magnetic metals Cr, Fe and Co too low in energy beside many of their compounds, so one that has been made can seem unstable, most of all where that element is among its competing phases.", "r²SCAN can give a metal moments that are too large, or that the real one lacks, and can choose the wrong order."], "caution": "The crystal's structure or ground state is in some doubt; see the notes after the results.", "structure": {"cell": {"a": 4.02, "c": 9.912}, "sites": [["Fe", "2d", "1/3", "2/3", 0.1647], ["Co", "2c", 0, 0, 0.2497], ["Co", "2d", "1/3", "2/3", 0.4172], ["Co", "2d", "1/3", "2/3", 0.9169], ["Ga", "1a", 0, 0, 0], ["Ga", "1b", 0, 0, 0.5], ["Ga", "2d", "1/3", "2/3", 0.6724]], "relaxed_in": "r²SCAN", "starting_structure": "a guess, made by putting other elements into another crystal's structure, and relaxing or resizing it with learned potentials"}, "values": {"filled_shells": {"Fe 3d": {"electrons_per_atom": 6.6, "centre_eV": -3.22, "lower_mark_eV": -5.0, "upper_mark_eV": -1.5}, "Co 3d": {"electrons_per_atom": 7.9, "centre_eV": -1.99, "lower_mark_eV": -4.0, "upper_mark_eV": -0.7}, "Ga 4s": {"electrons_per_atom": 1.2, "centre_eV": -7.68, "lower_mark_eV": -10.2, "upper_mark_eV": -3.8}, "Ga 4p": {"electrons_per_atom": 2.6, "centre_eV": -4.19, "lower_mark_eV": -8.1, "upper_mark_eV": -1.3}}, "states_at_the_fermi_level_per_eV_per_atom": 0.25, "mean_states_per_eV_per_atom_in_ranges_from_the_fermi_level": {"−1.5 to 0 eV": 1.1, "−0.3 to 0 eV": 0.46, "0 to 0.3 eV": 0.21, "0 to 1.5 eV": 0.56}, "shares_at_the_fermi_level_percent": {"Co 3d": 62, "Ga 4p": 19, "Fe 3d": 7, "Ga 4s": 2, "the rest": 9}, "states_at_the_fermi_level_per_eV_per_atom_of_its_element": {"Fe 3d": 0.11, "Co 3d": 0.32, "Ga 4s": 0.017, "Ga 4p": 0.15}}, "ground_state": {"method": "r²SCAN", "program": "our DFT code", "energy_above_hull_meV_per_atom": 8, "magnetic_order": "antiferromagnetic"}, "notes_on_the_results": {"notes": ["Within 1.5 eV of the Fermi level the density of states, per eV and atom and averaged over about 0.1 eV, is highest (1.61) at −0.95 eV. Within 1.5 eV of the Fermi level it is lowest (0.21) at +0.20 eV.", "The remaining notes are on the crystal's structure and ground state.", "Learned potentials relaxed some other structures of this formula and put them higher, and DFT didn't calculate them, so one may still be lower."]}, "run_times": {"this_property": ["Our DFT code, r²SCAN single point with density of states (24 atoms, 300 k-points, 1,444-point k-mesh for the density of states, spin-polarised): 88 s on 16 vCPUs (AMD EPYC)."]}}